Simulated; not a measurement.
{"formula": "Hf6In2N", "space_group": "Fm-3m", "property": "electric field gradients and quadrupole couplings", "method": {"name": "r²SCAN", "program": "dft", "known_error": "In our tests on 74 crystals, 83 quadrupole couplings of various elements lay typically 10% from the measured ones, and within 25% four times in five, though small ones can be far off."}, "notes": ["The gradients are for atoms at rest. Vzz is the tensor's principal value of largest size. A coupling is the size of eQVzz/h, for the isotope's tabulated quadrupole moment Q (Stone, IAEA, INDC(NDS)-0833, 2021).", "Spin–orbit coupling is left out, which can move the gradients at and beside Hf and In. In our tests it moved some heavy elements' by next to nothing, and Bi's in Bi₂Se₃ by over half."], "structure": {"cell": {"a": 8.884}, "sites": [["Hf", "24e", 0.2553, 0, 0], ["In", "8c", 0.25, 0.25, 0.25], ["N", "4a", 0, 0, 0]], "relaxed_in": "r²SCAN", "starting_structure": "a calculated one from the Alexandria database"}, "values": {"sites": {"Hf": {"Vzz_1e21_V_per_m2": -34.4, "asymmetry": 0.0, "Vzz_axis": "along ⟨100⟩ (towards a neighbouring N)", "isotope": "177Hf", "quadrupole_coupling_size_MHz": 2802, "highest_NQR_line_MHz": 600}, "In": {"Vzz_1e21_V_per_m2": 0.0}, "N": {"Vzz_1e21_V_per_m2": 0.0}}}, "ground_state": {"method": "r²SCAN", "program": "dft", "energy_above_hull_meV_per_atom": 71, "magnetic_order": "none"}, "notes_on_the_results": {"notes": ["Among the atoms of Hf, Vzz lies along 3 different directions."]}, "run_times": {"this_property": ["r²SCAN single point with electric field gradients, 2 runs (9 atoms): 18 s (10×10×10 k-mesh) and 24 s (13×13×13 k-mesh) on 4 vCPUs (AMD EPYC)."]}}